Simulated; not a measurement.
{"formula": "Ba3SeO6", "space_group": "R-3", "property": "elastic stiffness", "method": {"name": "r²SCAN, from the stresses under strains of about 1% with the atoms relaxed, at 0 K", "program": "dft", "known_error": "In our tests of r²SCAN on semiconductors and insulators without moments, the bulk modulus was typically 6% from the measured one (167 crystals), and the shear modulus 4%, mostly too high (57)."}, "notes": ["The constants are the independent ones, in Voigt's notation, with x along a and y in the plane of a and b.", "The first three moduli are a polycrystal's, as Hill's means of Reuss's and Voigt's bounds, and they give the sound speeds and the Debye temperature. The hydrostatic bulk modulus is a single crystal's, in the limit of zero pressure. The minimum conductivity is Cahill's estimate of what vibrations alone would carry in the same solid fully disordered, at high temperature, and isn't the crystal's.", "An elastically stable crystal can still have unstable vibrations.", "The remaining notes are on the crystal's structure and ground state.", "The gap in r²SCAN is typically 20 to 30% too narrow, by our tests."], "caution": "Some of these results are doubtful; see the notes after them.", "structure": {"cell": {"a": 6.13, "c": 14.603}, "sites": [["Ba", "3a", 0, 0, 0], ["Ba", "6c", 0, 0, 0.2531], ["Se", "3b", 0, 0, 0.5], ["O", "18f", 0.0591, 0.4831, 0.2385]], "relaxed_in": "r²SCAN", "starting_structure": "a calculated one, made by putting other elements into a structure from the Materials Project or the Crystallography Open Database and relaxing it with the learned potential PET-OMat"}, "values": {"bulk_modulus_GPa": 106, "shear_modulus_GPa": 25.4, "young_modulus_GPa": 70.5, "poisson_ratio": 0.39, "elastically_stable": true, "elastic_constants_GPa": {"C11": 138, "C12": 88.7, "C13": 89.1, "C33": 146, "C44": 43.6, "C14": -21.9, "C15": 5.9}, "density_g_per_cm3": 6.15, "hydrostatic_bulk_modulus_GPa": 106, "bulk_modulus_bounds_GPa": [106, 106], "shear_modulus_bounds_GPa": [18.0, 32.8], "universal_anisotropy_index": 4.1, "bulk_over_shear_modulus": 4.18, "young_moduli_along_x_y_z_GPa": [42.6, 42.6, 75.8], "linear_compressibilities_along_x_y_z_per_TPa": [3.29, 3.29, 2.84], "longitudinal_sound_speed_km_per_s": 4.77, "transverse_sound_speed_km_per_s": 2.03, "mean_sound_speed_km_per_s": 2.3, "debye_temperature_K": 272, "minimum_lattice_thermal_conductivity_W_per_m_K": 0.78}, "ground_state": {"method": "r²SCAN", "program": "dft", "energy_above_hull_meV_per_atom": 2, "magnetic_order": "none"}, "notes_on_the_results": {"notes": ["The crystal is so anisotropic that its polycrystal's shear modulus, and what follows from that, is only a rough guide."]}, "run_times": {"this_property": ["r²SCAN relaxation in a fixed cell for the elastic constants, 3 runs (10 atoms, 5×5×5 k-mesh, 4 steps): 19 to 47 s each on 4 vCPUs, summing to 86 s.", "r²SCAN relaxation in a fixed cell for the elastic constants, 2 runs (10 atoms, 5×5×5 k-mesh): 5 s (2 steps) and 8 s (4 steps) on 16 vCPUs (AMD EPYC).", "Together these used 9.2 vCPU-minutes."]}}